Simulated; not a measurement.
{"series": "A molecule breaks one of a surface atom's bonds (the proton's relay: none; the surface: Si(100)-(2×1), with one Cl on each dimer atom; the site: 1; the bond: to *Ge (a back bond); the atom's end groups: Cl; the atom's bonds to the solid: 3; the atom's replaced neighbours: 2 Ge)", "what_changes": "the etchant", "about": "These values are gathered from the members' own records, and the series may have further members that aren't given here. A pair of members is compared in the methods that have both. The methods disagree on it if two put it in opposite orders, each by more than any stated margin, and it's otherwise too close to tell if one is within that margin. Signs are counted likewise. A percentage is null where the mean size is within the margin. Agreement between methods doesn't show that they're right.", "quantities": [{"quantity": "the adsorption energy, in eV", "methods_and_checks": ["Plane-wave PAW DFT on slabs in VASP 6.6.1, with no zero-point terms. A learned potential proposed the structures, r²SCAN+rVV10 converged them, and any other method is a single point on those. Where 17 saddles from the same search were set against experiments, mostly for small molecules on silicon and metals, r²SCAN+rVV10's energy from the gas was off by 0.38 eV on average (70% of their mean size), and too low in 16. Against seven measured activation energies of eliminations from silanes, halodisilanes and germanes in the gas, r²SCAN+rVV10 with zero-point terms was off by 0.18 eV on average (8%), and missed our mark on the changes between like reactions (0.28 eV off, or about 100% of their mean size). On those molecules ωB97M-V (7%) and CCSD(T) (5%) met our marks. The highest step of one atom's removal didn't predict the measured activation energies of eight whole etches of Si and SiO₂, and missed our mark. Three of those, all by halogens or their atoms, had a stage for which no path to a stable product was found, and the other five were off by 0.8 eV on average (about 80%). These checks, and any counts of repeated searches, are from calculations in our DFT code, another code. The quickest 26 of 28 steps that were searched afresh in both codes had the same sort of outcome, though in one a search found only a part of the path. Their r²SCAN+rVV10 barriers and other energies differed by a mean 0.018 eV (under 2%), and by at most 0.05 eV but for two reaction energies (0.13 and 0.28 eV), whose searches probably found different products. The other 2 weren't compared. RPBE has no dispersion term, so can put a state that dispersion binds, as it does a large adsorbed molecule, far too high. The methods' agreement is therefore also counted without it."], "members": [{"member": "Cl₂", "note": "Its own record lists a doubt. A search for the etchant's first reaction there has a record of its own.", "r²SCAN+rVV10": -0.18, "HSE06-D3(BJ)": -0.19, "rev-vdW-DF2": -0.17, "RPBE": 0.1}, {"member": "HCl", "r²SCAN+rVV10": -0.17, "HSE06-D3(BJ)": -0.16, "rev-vdW-DF2": -0.15, "RPBE": 0.07}], "agreement": {"margin": 0.03, "all methods but RPBE": {"on_each_member's_sign": {"agree": 2, "disagree": 0}, "on_each_pair's_order": {"agree": 0, "disagree": 0, "too_close_to_tell": 1}}, "all methods": {"on_each_member's_sign": {"agree": 0, "disagree": 2}, "on_each_pair's_order": {"agree": 0, "disagree": 0, "too_close_to_tell": 1}}, "HSE06-D3(BJ) against r²SCAN+rVV10": {"on_each_member's_sign": {"agree": 2, "disagree": 0}, "on_each_pair's_order": {"agree": 0, "disagree": 0, "too_close_to_tell": 1}, "mean_difference": 0.0, "mean_absolute_difference_as_percent_of_the_mean_size": 5.7, "mean_absolute_difference_in_changes_between_members_as_percent_of_their_mean_size": null}, "rev-vdW-DF2 against r²SCAN+rVV10": {"on_each_member's_sign": {"agree": 2, "disagree": 0}, "on_each_pair's_order": {"agree": 0, "disagree": 0, "too_close_to_tell": 1}, "mean_difference": 0.015, "mean_absolute_difference_as_percent_of_the_mean_size": 8.6, "mean_absolute_difference_in_changes_between_members_as_percent_of_their_mean_size": null}, "RPBE against r²SCAN+rVV10": {"on_each_member's_sign": {"agree": 0, "disagree": 2}, "on_each_pair's_order": {"agree": 0, "disagree": 0, "too_close_to_tell": 1}, "mean_difference": 0.26, "mean_absolute_difference_as_percent_of_the_mean_size": 148.6, "mean_absolute_difference_in_changes_between_members_as_percent_of_their_mean_size": null}}}, {"quantity": "the reaction energy, in eV", "methods_and_checks": ["Plane-wave PAW DFT on slabs in VASP 6.6.1, with no zero-point terms. A learned potential proposed the structures, r²SCAN+rVV10 converged them, and any other method is a single point on those. Where 17 saddles from the same search were set against experiments, mostly for small molecules on silicon and metals, r²SCAN+rVV10's energy from the gas was off by 0.38 eV on average (70% of their mean size), and too low in 16. Against seven measured activation energies of eliminations from silanes, halodisilanes and germanes in the gas, r²SCAN+rVV10 with zero-point terms was off by 0.18 eV on average (8%), and missed our mark on the changes between like reactions (0.28 eV off, or about 100% of their mean size). On those molecules ωB97M-V (7%) and CCSD(T) (5%) met our marks. The highest step of one atom's removal didn't predict the measured activation energies of eight whole etches of Si and SiO₂, and missed our mark. Three of those, all by halogens or their atoms, had a stage for which no path to a stable product was found, and the other five were off by 0.8 eV on average (about 80%). These checks, and any counts of repeated searches, are from calculations in our DFT code, another code. The quickest 26 of 28 steps that were searched afresh in both codes had the same sort of outcome, though in one a search found only a part of the path. Their r²SCAN+rVV10 barriers and other energies differed by a mean 0.018 eV (under 2%), and by at most 0.05 eV but for two reaction energies (0.13 and 0.28 eV), whose searches probably found different products. The other 2 weren't compared. RPBE has no dispersion term, so can put a state that dispersion binds, as it does a large adsorbed molecule, far too high. The methods' agreement is therefore also counted without it."], "members": [{"member": "Cl₂", "note": "Its own record lists a doubt. A search for the etchant's first reaction there has a record of its own.", "r²SCAN+rVV10": -1.45, "HSE06-D3(BJ)": -1.31, "rev-vdW-DF2": -1.39, "RPBE": 0.02}, {"member": "HCl", "r²SCAN+rVV10": 0.25, "HSE06-D3(BJ)": 0.31, "rev-vdW-DF2": 0.24, "RPBE": 1.05}], "agreement": {"margin": 0.03, "all methods but RPBE": {"on_each_member's_sign": {"agree": 2, "disagree": 0}, "on_each_pair's_order": {"agree": 1, "disagree": 0}}, "all methods": {"on_each_member's_sign": {"agree": 1, "disagree": 0, "too_close_to_tell": 1}, "on_each_pair's_order": {"agree": 1, "disagree": 0}}, "HSE06-D3(BJ) against r²SCAN+rVV10": {"on_each_member's_sign": {"agree": 2, "disagree": 0}, "on_each_pair's_order": {"agree": 1, "disagree": 0}, "mean_difference": 0.1, "mean_absolute_difference_as_percent_of_the_mean_size": 11.8, "mean_absolute_difference_in_changes_between_members_as_percent_of_their_mean_size": 4.7}, "rev-vdW-DF2 against r²SCAN+rVV10": {"on_each_member's_sign": {"agree": 2, "disagree": 0}, "on_each_pair's_order": {"agree": 1, "disagree": 0}, "mean_difference": 0.025, "mean_absolute_difference_as_percent_of_the_mean_size": 4.1, "mean_absolute_difference_in_changes_between_members_as_percent_of_their_mean_size": 4.1}, "RPBE against r²SCAN+rVV10": {"on_each_member's_sign": {"agree": 1, "disagree": 0, "too_close_to_tell": 1}, "on_each_pair's_order": {"agree": 1, "disagree": 0}, "mean_difference": 1.14, "mean_absolute_difference_as_percent_of_the_mean_size": 133.5, "mean_absolute_difference_in_changes_between_members_as_percent_of_their_mean_size": 39.4}}}]}